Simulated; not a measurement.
{"formula": "Hf4Ni3Ir", "space_group": "Pmm2", "property": "plasma frequency and Fermi velocity", "method": {"name": "r²SCAN", "program": "The DFT code and BoltzTraP2 26.3.1", "known_error": "In our tests on 28 metals, its plasma frequencies missed the measured ones by 13% in the median and were mostly too high, most of all in the magnets Fe and FeSn, at 1.7 and 2.6 times the measured."}, "notes": ["BoltzTraP2 interpolated the bands from 680 irreducible k-points. The sums over the Fermi surface are at 300 K, without spin–orbit coupling. The plasma frequency is Drude's, unscreened. All electrons are taken to have one mean free path λ, which isn't calculated. Correlations that make electrons heavier are left out."], "structure": {"cell": {"a": 3.252, "b": 4.14, "c": 9.846}, "sites": [["Hf", "1a", 0, 0, 0], ["Hf", "1b", 0, 0.5, 0.2894], ["Hf", "1c", 0.5, 0, 0.5047], ["Hf", "1d", 0.5, 0.5, 0.7797], ["Ni", "1a", 0, 0, 0.7234], ["Ni", "1b", 0, 0.5, 0.5615], ["Ni", "1c", 0.5, 0, 0.2385], ["Ir", "1d", 0.5, 0.5, 0.0575]], "relaxed_in": "r²SCAN", "starting_structure": "a calculated one from the Alexandria database"}, "values": {"plasma_frequency_eV": 3.41, "rms_fermi_velocity_1e5_m_per_s": 3.42, "resistivity_times_mean_free_path_1e-16_ohm_m2": 15.6, "lowest_plasma_frequency_eV": 3.27, "highest_plasma_frequency_eV": 3.55, "resistivity_times_mean_free_path_along_best_axis_1e-16_ohm_m2": 15.1, "resistivity_times_mean_free_path_along_worst_axis_1e-16_ohm_m2": 16.4}, "ground_state": {"method": "r²SCAN", "program": "dft", "energy_above_hull_meV_per_atom": 12, "magnetic_order": "none"}, "notes_on_the_results": {"notes": ["The plasma frequency is 3.55 eV along b, 3.40 along a and 3.27 along c, with a root mean square of 3.41. On their own k-mesh, these sums have 0.63 states per eV and atom at the Fermi level.", "The resistivity times λ is 15.1 × 10⁻¹⁶ Ω m² along b, 15.3 along a and 16.4 along c, with a harmonic mean of 15.6."]}, "run_times": {"this_property": ["r²SCAN single point with band energies (8 atoms, 324 k-points, bands at 112 k-points): 51 s on 4 vCPUs (AMD EPYC).", "r²SCAN single point with band energies, 4 runs (8 atoms, 324 k-points): from 23 s (bands at 270 k-points) to 38 s (bands at 680 k-points) on 16 vCPUs (AMD EPYC), summing to 1.9 min.", "BoltzTraP2, band interpolation and Boltzmann transport, 3 runs (8 atoms): from 4 s (7 bands, 112 irreducible k-points) to 7 s (8 bands, 680 irreducible k-points) on 4 vCPUs (AMD EPYC), summing to 15 s.", "Together these used 35 vCPU-minutes."]}}